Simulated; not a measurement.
{"material": "amorphous Ge₉In₇Te₇₂S₁₂", "nominal_atomic_percent": {"Ge": 9.0, "In": 7.0, "S": 12.0, "Te": 72.0}, "how_its_cells_were_made": "A learned potential (a NEP) cooled 6 melts of about 100 atoms (starting temperature 1200 K) at 0.7 K/ps, under 0.3 GPa, and another, PET-MAD, annealed them. VASP, in r²SCAN+rVV10 without spin, then relaxed each glass's atoms and volume at 0 K. The melts were cooled under a load, which was chosen to bring six trial glasses near their measured densities. So fast a quench leaves more disorder than a real glass has, and the composition may really crystallise or unmix.", "cell": "Number 6 of 6. One cell's values scatter about the glass's.", "atoms_in_the_cell": {"Ge": 9, "In": 8, "S": 12, "Te": 73}, "structure": {"method": "A learned potential's quench, last relaxed in r²SCAN+rVV10 by our DFT code.", "cubic_cell_side_angstrom": 15.272, "positions_angstrom": {"Ge": [[11.37, 6.18, 5.22], [15.2, 4.64, 3.93], [3.94, 5.1, 8.91], [7.0, 6.45, 1.36], [4.36, 14.04, 12.16], [7.3, 3.65, 9.17], [4.16, 8.74, 9.94], [10.18, 6.03, 8.35], [13.05, 8.05, 3.31]], "In": [[3.57, 0.03, 1.2], [1.93, 10.67, 12.47], [5.74, 1.56, 6.34], [6.54, 13.34, 15.05], [6.42, 15.06, 3.28], [1.65, 0.95, 4.6], [0.07, 1.92, 1.23], [9.66, 2.38, 6.38]], "S": [[11.23, 4.57, 6.89], [6.37, 8.44, 10.11], [5.03, 13.4, 1.81], [0.89, 4.15, 1.97], [1.37, 15.21, 2.25], [3.41, 8.67, 12.06], [7.93, 1.74, 8.17], [9.21, 4.68, 9.87], [3.13, 7.19, 8.64], [6.0, 5.0, 7.96], [5.1, 12.31, 13.28], [5.65, 14.54, 5.5]], "Te": [[3.7, 1.4, 8.36], [9.21, 3.03, 1.9], [4.11, 10.29, 0.67], [4.65, 9.06, 4.7], [15.25, 1.73, 9.77], [12.6, 3.98, 14.7], [2.84, 10.62, 3.39], [12.69, 5.36, 3.05], [0.05, 10.08, 8.31], [12.37, 14.73, 0.05], [6.28, 2.68, 11.3], [8.23, 5.43, 12.84], [1.13, 5.79, 11.55], [12.93, 8.12, 5.94], [11.19, 1.52, 9.91], [9.43, 13.4, 5.08], [8.87, 12.09, 0.5], [3.59, 11.02, 8.8], [3.67, 2.93, 4.52], [6.11, 7.28, 12.37], [6.92, 0.73, 14.35], [12.11, 11.71, 3.04], [11.73, 0.54, 6.23], [9.28, 0.65, 11.74], [5.72, 5.67, 3.47], [1.92, 13.37, 11.25], [6.23, 11.83, 9.68], [10.81, 13.47, 11.86], [8.7, 7.83, 7.23], [10.49, 9.43, 10.37], [7.64, 3.08, 4.74], [0.91, 2.17, 13.8], [1.23, 6.39, 5.21], [4.1, 0.94, 13.78], [3.74, 4.16, 11.35], [8.43, 10.88, 4.76], [14.91, 9.34, 11.44], [2.31, 3.64, 7.43], [10.96, 14.34, 8.53], [13.78, 12.54, 1.02], [8.71, 11.67, 11.58], [3.27, 7.68, 0.07], [10.93, 9.3, 2.31], [10.24, 7.61, 13.49], [12.92, 1.11, 2.23], [15.16, 8.78, 1.96], [5.12, 2.16, 2.19], [6.13, 5.02, 14.63], [6.07, 10.83, 6.26], [9.11, 14.74, 2.61], [0.32, 14.47, 13.31], [7.06, 9.01, 1.44], [9.51, 5.77, 1.61], [5.86, 14.53, 10.06], [1.53, 14.27, 6.55], [12.08, 9.88, 14.48], [14.93, 12.96, 4.93], [1.73, 11.53, 15.12], [11.05, 10.9, 8.04], [13.47, 12.14, 8.54], [13.95, 7.85, 14.95], [13.34, 11.39, 12.37], [3.17, 6.68, 2.68], [8.89, 6.76, 4.65], [14.54, 2.46, 5.17], [14.44, 4.31, 10.17], [12.12, 5.71, 12.57], [12.19, 7.22, 9.41], [10.25, 2.55, 14.57], [0.48, 10.4, 5.38], [13.51, 0.46, 11.53], [0.94, 5.13, 14.26], [7.94, 9.96, 14.12]]}}, "density": {"method": "The volume that VASP's r²SCAN+rVV10 gave after the learned potential's quench.", "known_error": "It was about 4% under the measured density in 32 chalcogenide glasses and films.", "g_per_cm3": 5.26}, "thermal_conductivity": {"method": "Calculated by the harmonic theory of Allen and Feldman, in r²SCAN+rVV10 without spin, by our plane-wave PAW DFT code. That relaxed the cell's atoms again at its volume, to 0.003 eV/Å, and found its force constants by perturbation theory, at 300 eV and Γ. They were interpolated to 4×4×4 wavevectors, with the long-ranged forces of the Born charges. A mode's diffusivity sums its couplings to the others by the heat flux, and we gave that sum's delta function a Gaussian's standard deviation of 0.28 meV, which is four spacings of the lower half of the modes. The modes have Bose–Einstein statistics, and the structure is frozen at every temperature. Anharmonicity, the long free paths of sound waves, any electrons' heat and a film's interfaces are left out.", "known_error": "It usually reads low, and it failed its check on changes. For about 35 chalcogenide glasses and films at room temperature, it gave a median of about 0.75 of the measured value, and 0.6 to 1.15 for eight in ten. Most bulk selenides read about 0.7, as did Ge₂Sb₂Te₅, the best-measured film, while one laboratory's films and two Te-rich glasses mostly read high. It followed the changes among bulk Ge–Ga–Se glasses, but among like tellurides it did worse than assuming none. Other temperatures are unchecked, and many such glasses soften or crystallise below 600 K.", "cautions": ["Some of these results are doubtful; see the notes after them."], "at_300_k_w_per_m_k": 0.134, "along_x_y_and_z_at_300_k_w_per_m_k": [0.131, 0.14, 0.13], "by_temperature_w_per_m_k": {"100 K": 0.126, "150 K": 0.131, "200 K": 0.132, "250 K": 0.133, "300 K": 0.134, "400 K": 0.134, "500 K": 0.134, "600 K": 0.134}, "notes_on_the_results": {"cautions": ["In this cell, some interpolated modes away from Γ are imaginary, and are left out."]}}, "dielectric_response": {"method": "Perturbation theory in r²SCAN+rVV10 by our DFT code, on one shifted k-point, with the ions' part from the harmonic modes at Γ. One soft mode can dominate that part in a cell.", "known_error": "These weren't checked against measurements, and defect levels in a quenched cell's gap can inflate them. In 99 chalcogenide cells the electronic constant was a median 6% above that of a method in VASP, and the static one 9%. In this cell, the program warned that the k-points may be too few for this response.", "electronic_dielectric_constant": 14.8, "static_dielectric_constant": 32.0, "mean_born_charges_e": {"Ge": 2.56, "In": 2.86, "S": -2.34, "Te": -0.24}}, "run_times": ["r²SCAN+rVV10 relaxation, perturbation theory with a field and Allen–Feldman sums in our DFT code (102 atoms): 3,223 s on 16 vCPUs (AMD EPYC)."]}